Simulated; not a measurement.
{"formula": "GeO2", "space_group": "P3_121", "property": "relaxed structure and ground state", "method": {"name": "PBEsol", "program": "dft", "in_general": "The crystal is relaxed with density functional theory in a plane-wave PAW code, using PBEsol, a GGA functional, with spin. DFT starts from a learned potential's guess (PET-MAD or PET-OMat) where that lies near the starting structure, and from the starting structure too where the guess goes far. A few collinear magnetic orders are tried wherever a moment survives, and the relaxation keeps the starting symmetry unless such an order lowers it. All this is at 0 K, for perfectly ordered crystals, without zero-point energy, spin–orbit coupling, a Hubbard U or long-range dispersion forces."}, "values": {"volume_Å3_per_atom": 13.64, "density_g_per_cm3": 4.25, "formation_energy_eV_per_atom": -1.659, "band_gap_eV": 3.36, "least_direct_gap_eV": 3.41, "magnetic_order": "none"}, "structure": {"cell": {"a": 4.99, "c": 5.692}, "sites": [["Ge", "3a", 0.4511, 0, "1/3"], ["O", "6c", 0.0894, 0.6952, 0.421]], "relaxed_in": "PBEsol", "starting_structure": "a measured one from the Crystallography Open Database", "before_relaxation": {"space_group": "P3_121", "cell": {"a": 4.989, "c": 5.653}, "sites": [["Ge", "3a", 0.4512, 0, "1/3"], ["O", "6c", 0.0952, 0.6978, 0.4238]]}}, "measured": ["Measured at 298 K: a = 4.989 Å and c = 5.653 Å (Lignie et al., Journal of Applied Crystallography, 2012; COD 2300365). The relaxed volume is 0.7% larger. In the measured cell, the relaxed fractional coordinates put every atom within 0.03 Å of its measured place."], "notes_on_the_results": {"notes": ["Relaxed GeO₂: space group P3_121, 9 atoms in the primitive cell, 13.64 Å³ per atom, 4.25 g/cm³", "Neighbours: Ge has 4 O (2 at 1.75 and 2 at 1.76 Å) [GeO₄ tetrahedron, angles 106 to 113°]. O has 2 Ge at 1.75 and 1.76 Å (128° apart). The shortest Ge–Ge distance is 3.16 Å.", "Formation energy: −1.659 eV per atom, from Ge (space group Fd-3m) and O₂ molecules.", "Magnetism: no moments survive from a start with parallel spins.", "Band gap (PBEsol): 3.36 eV, indirect, from K to Γ. The least direct gap is 3.41 eV, at Γ."]}, "run_times": {"this_calculation": ["PBEsol single point, 2 runs (9 atoms): 5 s (100 k-points, spin-polarised) and 6 s (448 k-points) on 4 vCPUs (AMD EPYC).", "PBEsol relaxation (9 atoms, 100 k-points, 7 steps): 8 s on 4 vCPUs (AMD EPYC).", "PBEsol single point with band energies, 2 runs (9 atoms, 100 k-points): 5 s (bands at 23 k-points) and 7 s (bands at 75 k-points) on 4 vCPUs (AMD EPYC).", "Together these used 2.1 vCPU-minutes."]}}